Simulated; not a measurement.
{"subject": "A step of wet etching: the Si–N bond of SiF₃–NHSi(NH₂)₃, attacked in water by water, helped by H₃PO₄, with 3 further water molecules", "context": "The cluster is a free molecule that stands for one site of silicon nitride, with no lattice to hold it. The etchant is met in hot phosphoric acid. Clusters and etchants are crossed systematically, so this needn't be a workable etch, and one step's rate isn't a film's etch rate.", "cluster_smiles": "N[Si](N)(N)[NH:2][Si:1](F)(F)F", "etchant_smiles": "[OH2:3].OP(O)(O)=O", "numbered_atoms": "1 is the centre, 2 leaves it, and 3 or an atom like it attacks. Protons on N, O, S and halogens are free to move, so the names are of the starting forms.", "total_charge": 0, "method": {"search": "A learned potential (OrbMol-v2), with a correction for the solvent that we fitted to DFT, searched at random for the complexes, intermediates and saddles, with protons passing directly or by way of the other molecules. It kept only paths on which the named etchant breaks the named bond, though a water may bind the centre too, and which leave the cluster's other bonds whole. So an attack by another of the molecules, on another bond or on a capping group may be faster. Most of that search ran on a quicker network that we taught to copy the potential, which then refined the lowest. All structures are closed shells, so no path by way of radicals, or of the solid's own electrons and holes, was searched.", "structures_and_vibrations": "B3LYP-D4 in PySCF, in a C-PCM continuum of water with SMD's radii (but at least 2 Å for metals), then converged the lowest candidates, followed each saddle downhill to both its ends by relaxations in short steps, and gave the vibrations, by differences of its forces. Its basis is def2-SVP on H to F, and def2-TZVP on heavier atoms without the main groups' f functions, with diffuse functions on N, chalcogens and halogens. Every structure, vibration and energy here is from DFT or beyond. ", "energies": "Final energies are single points by PySCF, in the def2-TZVPD basis with density fitting, in SMD's continuum of water at 25 °C, with SMD18's radii for Br and I and at least 2 Å for each metal. Elements past Kr have def2's scalar-relativistic core potentials, and there is no other relativity, no spin–orbit coupling and no counterpoise correction. The second continuum is C-PCM, with 1.2 times the van der Waals radii (1.32 Å for H, and at least 2.4 Å for metals) and no surface tensions. The values in a vacuum are on the same structures. There most ions with two or more negative charges don't bind their last electrons, which only the basis holds in. CCSD(T) is a composite estimate of its basis limit in a vacuum, with ωB97M-V's solvation energy added: Hartree–Fock in quadruple zeta, MP2's correlation extrapolated from triple and quadruple zeta (both by PySCF), and Psi4's DLPNO-CCSD(T) less its local MP2 in triple zeta, with its normal cut-offs, but for a tight one on pairs and looser ones on triples. The bases are jun-cc-pV(n+d)Z for H, B to F and Al to Cl, cc-pwCVnZ for the d block, and aug-cc-pwCVnZ less its highest diffuse shell for the heavier p block, with core potentials from Cu on. The d block's outer cores and the heavier p block's d shells are correlated, and other cores are frozen. On 14 small reactions of ours, the local approximation was 0.014 eV (0.6% of their mean size) from canonical CCSD(T) on average, and at most 0.04 eV (3%), and bound every complex a little too weakly.", "charges_and_bond_orders": "Charges, Wiberg's bond orders (both in intrinsic atomic orbitals) and frontier levels are ωB97M-V's in SMD. Atoms are numbered by their lines in that point's own structure, and angles are in degrees.", "free_energies": "A free energy adds to each method's energy the zero-point and thermal terms of a rigid rotor and harmonic oscillator, with Grimme's free-rotor entropy for soft modes, at 1 mol/L. Each state is the lowest arrangement that was found for it, with no symmetry number or entropy of conformers, so values are for one bond. Changes of conformer and of hydrogen bonds, the moves of protons away from an intermediate's centre or within the reactants' and products' complexes, and a metal's uptake of water are all taken to be fast.", "barriers_and_rates": "The barrier is the largest rise in free energy along the path, from the separate reactants, their complex, or any intermediate that is reached before that rise's top. B3LYP-D4, with estimated thermal terms, judges which minima off the path are so reached. But where such a minimum seemed deep enough to raise the barrier, and its way in lay within about 30 kJ/mol of that top, ωB97M-V at 25 °C settles it for all methods. Every method's barrier is along the path that is lowest by ωB97M-V, which needn't be its own lowest. Rates are Eyring's, with no tunnelling or recrossing. The continuum is that of pure water at 25 °C at every temperature, which is a rough stand-in for a hot or concentrated bath, and its own entropy is counted in the energy. Bringing molecules together costs a gas's entropy here, so a barrier from the separate reactants probably grows too fast with temperature, by roughly 15 kJ/mol in 100 K, and these rates give no reliable activation energy."}, "known_errors": "These calculations missed their check against measurements, in every method. On 31 measured rates of molecules in water, ωB97M-V's barriers are 13 kJ/mol (17%) off on average, which is over a hundredfold in rate. It orders 49 of 53 clearly different pairs of molecules' rates rightly, but its differences are about as far off as the measured ones are large. Against 19 etch rates of Si, Ge and their compounds, each taken as one site's barrier, it's 27 kJ/mol (30%) off, and orders only 16 of 21 clear pairs rightly, so it doesn't predict selectivities. Its 22 activation energies are 30 kJ/mol (51%) too low on average. No molecule tested an oxidation, fluoride's attack on Si, or any bond of Si or Ge but Si–O, and nothing tested HfO₂, ZrO₂, a low-k film or any III–V compound but AlN. For Si–N bonds, ωB97M-V's barriers are 38 kJ/mol (40%) too low on average against six etch rates of silicon nitride, and they wrongly make it faster than silica in dilute HF. Water's own path also runs in such a bath, so a barrier above water's doesn't mean that this etchant slows the step. In our own tests, three new searches in place of the one, with an earlier and less thorough way of following them up, moved 102 barriers by 4 kJ/mol (6%) on average, 13 of them by over 10, and by at most 26. Converging and vibrating the structures again in a triple-zeta basis on every atom moved 21 smaller cases' barriers by 1.2 kJ/mol (1.4%) on average, and by at most 4. The forces leave out the grid's response. Adding it, on a finer grid, moved 34 structures' free energies by 0.3 kJ/mol on average (0.4% of a typical barrier), and by at most 3.", "separate_reactants": {"about": "The zero of every level is the cluster alone at 1 mol/L, and the etchant together with its waters at 1 mol/L, each in the continuum.", "cluster": {"centre": "Si6", "centre's_charge": 2.07, "centre's_neighbours": [{"atoms": "Si6–N5", "group": "NH(Si), which leaves", "length_ang": 1.663, "bond_order": 0.88, "charge": -1.23, "hydrogen_bonds_accepted": 0}, {"atoms": "Si6–F7", "group": "F", "length_ang": 1.598, "bond_order": 0.64, "charge": -0.58, "hydrogen_bonds_accepted": 0, "angle_from_the_leaving_atom": 115}, {"atoms": "Si6–F8", "group": "F", "length_ang": 1.597, "bond_order": 0.64, "charge": -0.57, "hydrogen_bonds_accepted": 0, "angle_from_the_leaving_atom": 115}, {"atoms": "Si6–F9", "group": "F", "length_ang": 1.597, "bond_order": 0.65, "charge": -0.57, "hydrogen_bonds_accepted": 0, "angle_from_the_leaving_atom": 111}], "highest_filled_eV": -9.478, "lowest_empty_eV": 0.656}, "etchant_with_its_waters": {"molecules": "H₃PO₄ + 4 H₂O", "highest_filled_eV": -11.133}}, "mechanism": "associative: the centre takes a new group, and the bond breaks afterwards", "lowest_path_found": [{"point": "the reactants' complex", "molecules": "Si₂H₈N₄F₃⁺ + H₂PO₄⁻ + 4 H₂O", "free_energy_at_25_C_kJ_per_mol": {"ωB97M-V": -3.5, "PBE0-D3(BJ)": -12.3, "r²SCAN-D4": -13.0, "LC-ωPBE-D3(BJ)": -8.7, "ωB97M-V in C-PCM": 8.4}, "energy_without_thermal_terms_by_ωB97M-V_kJ_per_mol": -79.0, "centre": "Si6", "centre's_charge": 2.07, "centre's_neighbours": [{"atoms": "Si6–N5", "group": "NH(Si), which leaves", "length_ang": 1.669, "bond_order": 0.84, "charge": -1.22, "hydrogen_bonds_accepted": 0}, {"atoms": "Si6–F7", "group": "F", "length_ang": 1.59, "bond_order": 0.66, "charge": -0.57, "hydrogen_bonds_accepted": 0, "angle_from_the_leaving_atom": 111}, {"atoms": "Si6–F8", "group": "F", "length_ang": 1.593, "bond_order": 0.65, "charge": -0.57, "hydrogen_bonds_accepted": 0, "angle_from_the_leaving_atom": 116}, {"atoms": "Si6–F9", "group": "F", "length_ang": 1.595, "bond_order": 0.65, "charge": -0.57, "hydrogen_bonds_accepted": 0, "angle_from_the_leaving_atom": 113}]}, {"point": "saddle 1", "what": "Between the two ends of its descents, Si6–O17 forms.", "unstable_mode_per_cm": "80i", "that_mode_mostly_changes": ["Si6–O17"], "free_energy_at_25_C_kJ_per_mol": {"ωB97M-V": 11.1, "PBE0-D3(BJ)": 2.4, "r²SCAN-D4": 2.3, "LC-ωPBE-D3(BJ)": 6.0, "ωB97M-V in C-PCM": 17.6}, "energy_without_thermal_terms_by_ωB97M-V_kJ_per_mol": -56.7, "centre": "Si6", "centre's_charge": 2.07, "centre's_neighbours": [{"atoms": "Si6–N5", "group": "NH(Si), which leaves", "length_ang": 1.674, "bond_order": 0.83, "charge": -1.21, "hydrogen_bonds_accepted": 0}, {"atoms": "Si6–F7", "group": "F", "length_ang": 1.596, "bond_order": 0.64, "charge": -0.57, "hydrogen_bonds_accepted": 0, "angle_from_the_leaving_atom": 108}, {"atoms": "Si6–F8", "group": "F", "length_ang": 1.589, "bond_order": 0.66, "charge": -0.57, "hydrogen_bonds_accepted": 0, "angle_from_the_leaving_atom": 116}, {"atoms": "Si6–F9", "group": "F", "length_ang": 1.589, "bond_order": 0.66, "charge": -0.57, "hydrogen_bonds_accepted": 0, "angle_from_the_leaving_atom": 116}, {"atoms": "Si6–O17", "group": "OH₂", "length_ang": 3.153, "bond_order": 0.04, "charge": -0.77, "hydrogen_bonds_accepted": 1, "angle_from_the_leaving_atom": 83}]}, {"point": "intermediate 1", "what": "an adduct", "molecules": "Si₂H₁₀N₄OF₃⁺ + H₂PO₄⁻ + 3 H₂O", "free_energy_at_25_C_kJ_per_mol": {"ωB97M-V": -2.2, "PBE0-D3(BJ)": -10.1, "r²SCAN-D4": -11.9, "LC-ωPBE-D3(BJ)": -11.8, "ωB97M-V in C-PCM": 9.8}, "energy_without_thermal_terms_by_ωB97M-V_kJ_per_mol": -77.7, "centre": "Si6", "centre's_charge": 1.99, "centre's_neighbours": [{"atoms": "Si6–N5", "group": "NH(Si), which leaves", "length_ang": 1.714, "bond_order": 0.76, "charge": -1.2, "hydrogen_bonds_accepted": 0}, {"atoms": "Si6–F7", "group": "F", "length_ang": 1.675, "bond_order": 0.54, "charge": -0.63, "hydrogen_bonds_accepted": 0, "angle_from_the_leaving_atom": 94}, {"atoms": "Si6–F8", "group": "F", "length_ang": 1.647, "bond_order": 0.57, "charge": -0.58, "hydrogen_bonds_accepted": 1, "angle_from_the_leaving_atom": 120}, {"atoms": "Si6–F9", "group": "F", "length_ang": 1.63, "bond_order": 0.6, "charge": -0.59, "hydrogen_bonds_accepted": 0, "angle_from_the_leaving_atom": 124}, {"atoms": "Si6–O10", "group": "OH₂", "length_ang": 1.844, "bond_order": 0.44, "charge": -0.73, "hydrogen_bonds_accepted": 0, "angle_from_the_leaving_atom": 89}], "imaginary_modes_counted_as_real_per_cm": ["14i"]}, {"point": "saddle 2", "what": "Between the two ends of its descents, H27 moves from O10 to O15.", "unstable_mode_per_cm": "479i", "that_mode_mostly_changes": ["O10–H27", "O15–H27"], "free_energy_at_25_C_kJ_per_mol": {"ωB97M-V": 3.8, "PBE0-D3(BJ)": -9.2, "r²SCAN-D4": -11.0, "LC-ωPBE-D3(BJ)": -8.5, "ωB97M-V in C-PCM": 12.8}, "energy_without_thermal_terms_by_ωB97M-V_kJ_per_mol": -66.2, "centre": "Si6", "centre's_charge": 1.98, "centre's_neighbours": [{"atoms": "Si6–N5", "group": "NH(Si), which leaves", "length_ang": 1.728, "bond_order": 0.73, "charge": -1.2, "hydrogen_bonds_accepted": 0}, {"atoms": "Si6–F7", "group": "F", "length_ang": 1.697, "bond_order": 0.52, "charge": -0.65, "hydrogen_bonds_accepted": 0, "angle_from_the_leaving_atom": 92}, {"atoms": "Si6–F8", "group": "F", "length_ang": 1.664, "bond_order": 0.55, "charge": -0.58, "hydrogen_bonds_accepted": 1, "angle_from_the_leaving_atom": 119}, {"atoms": "Si6–F9", "group": "F", "length_ang": 1.644, "bond_order": 0.59, "charge": -0.6, "hydrogen_bonds_accepted": 0, "angle_from_the_leaving_atom": 122}, {"atoms": "Si6–O10", "group": "OH", "length_ang": 1.756, "bond_order": 0.54, "charge": -0.83, "hydrogen_bonds_accepted": 1, "angle_from_the_leaving_atom": 93}], "other_changing_bonds": [{"atoms": "O10–H27", "length_ang": 1.266, "bond_order": 0.36}, {"atoms": "O15–H27", "length_ang": 1.152, "bond_order": 0.48}]}, {"point": "intermediate 2", "what": "an adduct", "molecules": "Si₂H₁₀N₄OF₃⁺ + H₂PO₄⁻ + 3 H₂O", "free_energy_at_25_C_kJ_per_mol": {"ωB97M-V": -43.2, "PBE0-D3(BJ)": -48.4, "r²SCAN-D4": -49.9, "LC-ωPBE-D3(BJ)": -54.4, "ωB97M-V in C-PCM": -35.4}, "energy_without_thermal_terms_by_ωB97M-V_kJ_per_mol": -120.1, "centre": "Si6", "centre's_charge": 1.97, "centre's_neighbours": [{"atoms": "Si6–N5", "group": "NH(Si), which leaves", "length_ang": 1.739, "bond_order": 0.7, "charge": -1.19, "hydrogen_bonds_accepted": 0}, {"atoms": "Si6–F7", "group": "F", "length_ang": 1.745, "bond_order": 0.45, "charge": -0.64, "hydrogen_bonds_accepted": 0, "angle_from_the_leaving_atom": 87}, {"atoms": "Si6–F8", "group": "F", "length_ang": 1.64, "bond_order": 0.59, "charge": -0.6, "hydrogen_bonds_accepted": 0, "angle_from_the_leaving_atom": 120}, {"atoms": "Si6–F9", "group": "F", "length_ang": 1.686, "bond_order": 0.51, "charge": -0.65, "hydrogen_bonds_accepted": 0, "angle_from_the_leaving_atom": 92}, {"atoms": "Si6–O18", "group": "OH", "length_ang": 1.676, "bond_order": 0.69, "charge": -0.88, "hydrogen_bonds_accepted": 1, "angle_from_the_leaving_atom": 125}]}, {"point": "saddle 3", "what": "Between the two ends of its descents, H32 moves from O14 to N5.", "unstable_mode_per_cm": "748i", "that_mode_mostly_changes": ["O14–H32", "N5–H32"], "free_energy_at_25_C_kJ_per_mol": {"ωB97M-V": -22.3, "PBE0-D3(BJ)": -30.1, "r²SCAN-D4": -37.0, "LC-ωPBE-D3(BJ)": -32.8, "ωB97M-V in C-PCM": -11.6}, "energy_without_thermal_terms_by_ωB97M-V_kJ_per_mol": -92.8, "centre": "Si6", "centre's_charge": 1.99, "centre's_neighbours": [{"atoms": "Si6–N5", "group": "NH₂(Si), which leaves", "length_ang": 1.807, "bond_order": 0.59, "charge": -1.07, "hydrogen_bonds_accepted": 0}, {"atoms": "Si6–F7", "group": "F", "length_ang": 1.697, "bond_order": 0.5, "charge": -0.62, "hydrogen_bonds_accepted": 1, "angle_from_the_leaving_atom": 90}, {"atoms": "Si6–F8", "group": "F", "length_ang": 1.629, "bond_order": 0.62, "charge": -0.59, "hydrogen_bonds_accepted": 0, "angle_from_the_leaving_atom": 119}, {"atoms": "Si6–F9", "group": "F", "length_ang": 1.709, "bond_order": 0.49, "charge": -0.64, "hydrogen_bonds_accepted": 0, "angle_from_the_leaving_atom": 88}, {"atoms": "Si6–O18", "group": "OH", "length_ang": 1.665, "bond_order": 0.72, "charge": -0.88, "hydrogen_bonds_accepted": 1, "angle_from_the_leaving_atom": 120}], "other_changing_bonds": [{"atoms": "N5–H32", "length_ang": 1.243, "bond_order": 0.46}, {"atoms": "O14–H32", "length_ang": 1.251, "bond_order": 0.37}]}, {"point": "intermediate 3", "what": "an adduct", "molecules": "Si₂H₁₀N₄OF₃⁺ + H₂PO₄⁻ + 3 H₂O", "free_energy_at_25_C_kJ_per_mol": {"ωB97M-V": -27.2, "PBE0-D3(BJ)": -29.6, "r²SCAN-D4": -32.9, "LC-ωPBE-D3(BJ)": -36.4, "ωB97M-V in C-PCM": -7.4}, "energy_without_thermal_terms_by_ωB97M-V_kJ_per_mol": -106.4, "centre": "Si6", "centre's_charge": 2.01, "centre's_neighbours": [{"atoms": "Si6–N5", "group": "NH₂(Si), which leaves", "length_ang": 1.939, "bond_order": 0.45, "charge": -0.97, "hydrogen_bonds_accepted": 0}, {"atoms": "Si6–F7", "group": "F", "length_ang": 1.626, "bond_order": 0.6, "charge": -0.59, "hydrogen_bonds_accepted": 0, "angle_from_the_leaving_atom": 89}, {"atoms": "Si6–F8", "group": "F", "length_ang": 1.635, "bond_order": 0.58, "charge": -0.59, "hydrogen_bonds_accepted": 0, "angle_from_the_leaving_atom": 87}, {"atoms": "Si6–F9", "group": "F", "length_ang": 1.668, "bond_order": 0.56, "charge": -0.62, "hydrogen_bonds_accepted": 0, "angle_from_the_leaving_atom": 178}, {"atoms": "Si6–O18", "group": "OH", "length_ang": 1.657, "bond_order": 0.72, "charge": -0.88, "hydrogen_bonds_accepted": 1, "angle_from_the_leaving_atom": 87}]}, {"point": "saddle 4", "what": "Between the two ends of its descents, Si6–N5 breaks.", "unstable_mode_per_cm": "125i", "that_mode_mostly_changes": ["N5–Si6"], "free_energy_at_25_C_kJ_per_mol": {"ωB97M-V": -23.5, "PBE0-D3(BJ)": -28.2, "r²SCAN-D4": -34.8, "LC-ωPBE-D3(BJ)": -28.2, "ωB97M-V in C-PCM": -15.2}, "energy_without_thermal_terms_by_ωB97M-V_kJ_per_mol": -96.6, "centre": "Si6", "centre's_charge": 2.04, "centre's_neighbours": [{"atoms": "Si6–N5", "group": "NH₂(Si), which leaves", "length_ang": 2.353, "bond_order": 0.25, "charge": -0.99, "hydrogen_bonds_accepted": 0}, {"atoms": "Si6–F7", "group": "F", "length_ang": 1.634, "bond_order": 0.59, "charge": -0.61, "hydrogen_bonds_accepted": 0, "angle_from_the_leaving_atom": 175}, {"atoms": "Si6–F8", "group": "F", "length_ang": 1.613, "bond_order": 0.61, "charge": -0.58, "hydrogen_bonds_accepted": 0, "angle_from_the_leaving_atom": 83}, {"atoms": "Si6–F9", "group": "F", "length_ang": 1.609, "bond_order": 0.62, "charge": -0.58, "hydrogen_bonds_accepted": 0, "angle_from_the_leaving_atom": 80}, {"atoms": "Si6–O17", "group": "OH", "length_ang": 1.608, "bond_order": 0.81, "charge": -0.92, "hydrogen_bonds_accepted": 1, "angle_from_the_leaving_atom": 86}]}, {"point": "the products' complex", "molecules": "SiH₂O₂F₃⁻ + SiH₁₀N₄²⁺ + H₂PO₄⁻ + 2 H₂O", "free_energy_at_25_C_kJ_per_mol": {"ωB97M-V": -53.8, "PBE0-D3(BJ)": -60.6, "r²SCAN-D4": -68.2, "LC-ωPBE-D3(BJ)": -63.0, "ωB97M-V in C-PCM": -43.8}, "energy_without_thermal_terms_by_ωB97M-V_kJ_per_mol": -136.5, "centre": "Si6", "centre's_charge": 1.99, "centre's_neighbours": [{"atoms": "Si6–N5", "group": "NH₃(Si), which leaves", "length_ang": 6.794, "bond_order": 0, "charge": -0.81, "hydrogen_bonds_accepted": 0}, {"atoms": "Si6–F7", "group": "F", "length_ang": 1.704, "bond_order": 0.51, "charge": -0.66, "hydrogen_bonds_accepted": 0}, {"atoms": "Si6–F8", "group": "F", "length_ang": 1.744, "bond_order": 0.45, "charge": -0.62, "hydrogen_bonds_accepted": 1}, {"atoms": "Si6–F9", "group": "F", "length_ang": 1.645, "bond_order": 0.58, "charge": -0.61, "hydrogen_bonds_accepted": 0}, {"atoms": "Si6–O17", "group": "OH", "length_ang": 1.656, "bond_order": 0.72, "charge": -0.91, "hydrogen_bonds_accepted": 1}, {"atoms": "Si6–O18", "group": "OH", "length_ang": 1.668, "bond_order": 0.71, "charge": -0.93, "hydrogen_bonds_accepted": 0}]}], "barrier": {"at_25_C_kJ_per_mol": {"ωB97M-V": 20.9, "PBE0-D3(BJ)": 20.2, "r²SCAN-D4": 16.9, "LC-ωPBE-D3(BJ)": 26.2, "ωB97M-V in C-PCM": 28.0}, "range_over_the_methods_kJ_per_mol": 11.1, "that_range_as_percent_of_ωB97M-V's_barrier": 53, "by_ωB97M-V_it_runs": "from intermediate 2 to saddle 3", "its_parts_by_ωB97M-V_kJ_per_mol": {"energy_in_a_vacuum": 7.0, "the_continuum": 20.3, "zero_point_energy": -9.8, "thermal_enthalpy": -2.8, "minus_T_times_entropy": 6.2}, "the_same_rise_by_the_structures'_B3LYP-D4_kJ_per_mol": 22.6}, "rates": [{"celsius": 25, "barrier_by_ωB97M-V_kJ_per_mol": 20.9, "log10_of_the_rate_per_second_with_1_mol_per_L_of_etchant": {"ωB97M-V": 9.1, "PBE0-D3(BJ)": 9.3, "r²SCAN-D4": 9.8, "LC-ωPBE-D3(BJ)": 8.2, "ωB97M-V in C-PCM": 7.9}}, {"celsius": 80, "barrier_by_ωB97M-V_kJ_per_mol": 22.1, "log10_of_the_rate_per_second_with_1_mol_per_L_of_etchant": {"ωB97M-V": 9.6, "PBE0-D3(BJ)": 9.8, "r²SCAN-D4": 10.4, "LC-ωPBE-D3(BJ)": 9.0, "ωB97M-V in C-PCM": 8.6}}, {"celsius": 160, "barrier_by_ωB97M-V_kJ_per_mol": 38.3, "log10_of_the_rate_per_second_with_1_mol_per_L_of_etchant": {"ωB97M-V": 8.3, "PBE0-D3(BJ)": 9.4, "r²SCAN-D4": 9.4, "LC-ωPBE-D3(BJ)": 9.0, "ωB97M-V in C-PCM": 7.6}}], "another_path": {"mechanism": "associative: the centre takes a new group, and the bond breaks afterwards", "points": ["the reactants' complex", {"point": "saddle 5", "what": "Between the two ends of its descents, Si6–O17 forms and H34 moves from O17 to O18.", "unstable_mode_per_cm": "53i", "that_mode_mostly_changes": ["Si6–O17"], "free_energy_at_25_C_kJ_per_mol": {"ωB97M-V": 14.1, "PBE0-D3(BJ)": 10.5, "r²SCAN-D4": 6.6, "LC-ωPBE-D3(BJ)": 12.4, "ωB97M-V in C-PCM": 22.7}, "energy_without_thermal_terms_by_ωB97M-V_kJ_per_mol": -61.5, "centre": "Si6", "centre's_charge": 2.05, "centre's_neighbours": [{"atoms": "Si6–N5", "group": "NH(Si), which leaves", "length_ang": 1.673, "bond_order": 0.82, "charge": -1.21, "hydrogen_bonds_accepted": 0}, {"atoms": "Si6–F7", "group": "F", "length_ang": 1.609, "bond_order": 0.62, "charge": -0.58, "hydrogen_bonds_accepted": 0, "angle_from_the_leaving_atom": 104}, {"atoms": "Si6–F8", "group": "F", "length_ang": 1.592, "bond_order": 0.65, "charge": -0.57, "hydrogen_bonds_accepted": 0, "angle_from_the_leaving_atom": 120}, {"atoms": "Si6–F9", "group": "F", "length_ang": 1.594, "bond_order": 0.65, "charge": -0.57, "hydrogen_bonds_accepted": 0, "angle_from_the_leaving_atom": 117}, {"atoms": "Si6–O17", "group": "OH₂", "length_ang": 2.667, "bond_order": 0.11, "charge": -0.76, "hydrogen_bonds_accepted": 1, "angle_from_the_leaving_atom": 77}]}, "intermediate 2", "saddle 3", "intermediate 3", "saddle 4", "the products' complex"], "barrier_at_25_C_kJ_per_mol": {"ωB97M-V": 20.9, "PBE0-D3(BJ)": 22.9, "r²SCAN-D4": 19.7, "LC-ωPBE-D3(BJ)": 26.2, "ωB97M-V in C-PCM": 28.0}}, "ways_into_side_wells": [{"from": "intermediate 3", "to": "an adduct", "point": "saddle 6", "what": "Between the two ends of its descents, Si6–O14 forms.", "unstable_mode_per_cm": "63i", "that_mode_mostly_changes": ["Si6–O14"], "free_energy_at_25_C_kJ_per_mol": {"ωB97M-V": -9.3, "PBE0-D3(BJ)": -7.3, "r²SCAN-D4": -14.3, "LC-ωPBE-D3(BJ)": -14.8, "ωB97M-V in C-PCM": 5.3}, "energy_without_thermal_terms_by_ωB97M-V_kJ_per_mol": -92.8, "centre": "Si6", "centre's_charge": 1.98, "centre's_neighbours": [{"atoms": "Si6–N5", "group": "NH₂(Si), which leaves", "length_ang": 1.946, "bond_order": 0.46, "charge": -0.95, "hydrogen_bonds_accepted": 0}, {"atoms": "Si6–F7", "group": "F", "length_ang": 1.626, "bond_order": 0.59, "charge": -0.6, "hydrogen_bonds_accepted": 0, "angle_from_the_leaving_atom": 93}, {"atoms": "Si6–F8", "group": "F", "length_ang": 1.65, "bond_order": 0.56, "charge": -0.59, "hydrogen_bonds_accepted": 0, "angle_from_the_leaving_atom": 87}, {"atoms": "Si6–F9", "group": "F", "length_ang": 1.67, "bond_order": 0.56, "charge": -0.6, "hydrogen_bonds_accepted": 0, "angle_from_the_leaving_atom": 168}, {"atoms": "Si6–O14", "group": "O(P)", "length_ang": 2.814, "bond_order": 0.07, "charge": -1.03, "hydrogen_bonds_accepted": 2, "angle_from_the_leaving_atom": 76}, {"atoms": "Si6–O18", "group": "OH", "length_ang": 1.679, "bond_order": 0.69, "charge": -0.88, "hydrogen_bonds_accepted": 1, "angle_from_the_leaving_atom": 87}]}, {"from": "an adduct", "to": "an adduct", "point": "saddle 7", "what": "Between the two ends of its descents, H27 moves from O11 to O16 and H34 moves from O16 to O17.", "unstable_mode_per_cm": "512i", "that_mode_mostly_changes": ["O17–H34", "O16–H34"], "free_energy_at_25_C_kJ_per_mol": {"ωB97M-V": -40.9, "PBE0-D3(BJ)": -43.7, "r²SCAN-D4": -53.9, "LC-ωPBE-D3(BJ)": -54.6, "ωB97M-V in C-PCM": -27.7}, "energy_without_thermal_terms_by_ωB97M-V_kJ_per_mol": -127.0, "centre": "Si6", "centre's_charge": 1.93, "centre's_neighbours": [{"atoms": "Si6–N5", "group": "NH₂(Si), which leaves", "length_ang": 1.972, "bond_order": 0.42, "charge": -0.95, "hydrogen_bonds_accepted": 0}, {"atoms": "Si6–F7", "group": "F", "length_ang": 1.685, "bond_order": 0.53, "charge": -0.64, "hydrogen_bonds_accepted": 0, "angle_from_the_leaving_atom": 88}, {"atoms": "Si6–F8", "group": "F", "length_ang": 1.698, "bond_order": 0.52, "charge": -0.61, "hydrogen_bonds_accepted": 1, "angle_from_the_leaving_atom": 180}, {"atoms": "Si6–F9", "group": "F", "length_ang": 1.682, "bond_order": 0.53, "charge": -0.64, "hydrogen_bonds_accepted": 0, "angle_from_the_leaving_atom": 88}, {"atoms": "Si6–O15", "group": "O(P)", "length_ang": 1.751, "bond_order": 0.52, "charge": -1.0, "hydrogen_bonds_accepted": 0, "angle_from_the_leaving_atom": 87}, {"atoms": "Si6–O17", "group": "OH", "length_ang": 1.814, "bond_order": 0.47, "charge": -0.78, "hydrogen_bonds_accepted": 2, "angle_from_the_leaving_atom": 88}], "other_changing_bonds": [{"atoms": "O11–H27", "length_ang": 1.511, "bond_order": 0.2}, {"atoms": "O16–H27", "length_ang": 1.034, "bond_order": 0.64}, {"atoms": "O16–H34", "length_ang": 1.176, "bond_order": 0.45}, {"atoms": "O17–H34", "length_ang": 1.242, "bond_order": 0.39}]}], "net_reaction": {"about": "That bond's reaction with the neutral reagent, between separate molecules in the continuum with no explicit water, each at 1 mol/L but for water, which is pure. Against eight measured equilibria, ωB97M-V's net reactions are 28 kJ/mol (109%) too favourable for the four in which HF replaces a borate's OH, and 6 (47%) off on average for the rest.", "smiles": "N[Si](N)(N)N[Si](F)(F)F + O >> N[Si](N)(N)N + O[Si](F)(F)F", "free_energy_at_25_C_kJ_per_mol": {"ωB97M-V": -18.7, "PBE0-D3(BJ)": -16.4, "r²SCAN-D4": -21.6, "LC-ωPBE-D3(BJ)": -14.0, "CCSD(T)": -21.5, "ωB97M-V in C-PCM": -25.3}, "energy_without_thermal_terms_by_ωB97M-V_kJ_per_mol": -0.2}, "other_saddles_or_held_points": {"about": "These are the structures' own B3LYP-D4 energies, with no thermal terms, above the reactants' complex. None is on the paths above.", "list": [{"between": ["an adduct", "an adduct"], "is_a_saddle": true, "energy_kJ_per_mol": -18.0, "changing_bonds_ang": ["Si–O 2.73"]}, {"between": ["an adduct", "an adduct"], "is_a_saddle": true, "energy_kJ_per_mol": -14.4, "changing_bonds_ang": ["Si–O 2.68"]}, {"between": ["an adduct", "an adduct"], "is_a_saddle": true, "energy_kJ_per_mol": -11.5, "changing_bonds_ang": ["O–H 1.43", "O–H 1.26", "O–H 1.16", "O–H 1.06"]}, {"between": ["intermediate 2", "an adduct"], "is_a_saddle": true, "energy_kJ_per_mol": 8.2, "changing_bonds_ang": ["Si–O 2.90"]}, {"between": ["an adduct", "an adduct"], "is_a_saddle": true, "energy_kJ_per_mol": 9.5, "changing_bonds_ang": ["N–H 1.26", "O–H 1.27"]}]}, "starts_in_the_search": 8982, "series": ["SiF₃ bound to N, in which what changes is the group that leaves", "SiF₃–NHSi(NH₂)₃ with each etchant"], "structures_ang": {"the separate cluster": ["N 0.958 1.540 -1.154", "Si -0.173 0.371 -0.635", "N -1.023 1.132 0.652", "N -0.908 -0.220 -2.062", "N 0.402 -1.086 0.161", "Si 0.631 -1.305 1.794", "F -0.702 -1.359 2.674", "F 1.518 -0.186 2.509", "F 1.370 -2.691 2.084", "H 1.450 2.126 -0.484", "H 1.519 1.382 -1.987", "H -1.227 2.128 0.588", "H -1.792 0.649 1.112", "H -1.236 0.429 -2.774", "H -1.487 -1.055 -2.037", "H 0.701 -1.854 -0.442"], "the reactants' complex": ["N 0.909 -2.050 -1.880", "Si 1.449 -0.538 -1.300", "N 2.713 0.160 -2.168", "N 1.913 -0.914 0.430", "N 0.203 0.625 -1.128", "Si -0.132 1.949 -2.087", "F -1.567 2.553 -1.764", "F 0.899 3.159 -1.981", "F -0.137 1.594 -3.642", "O -1.562 -2.603 -0.459", "O -1.525 0.572 1.213", "P -1.195 -0.367 2.352", "O -2.628 -0.768 2.970", "O -0.586 -1.726 1.777", "O -0.263 0.119 3.417", "O -3.233 -0.418 -0.691", "O -0.180 2.963 1.090", "O 1.879 1.330 2.103", "H 1.473 -2.877 -1.673", "H 0.605 -2.092 -2.854", "H 3.355 -0.407 -2.718", "H 3.119 1.061 -1.921", "H 2.048 -0.033 0.996", "H 2.773 -1.471 0.506", "H -0.428 0.517 -0.311", "H -2.191 -1.879 -0.693", "H -0.763 -2.447 -1.018", "H -0.759 2.175 1.222", "H -2.575 -1.341 3.753", "H -1.029 -2.091 0.933", "H -2.670 0.033 -0.015", "H -3.147 0.120 -1.492", "H -0.485 3.614 1.739", "H 1.165 -1.429 0.932", "H 1.328 2.018 1.668", "H 1.224 0.891 2.695"], "saddle 1": ["N -2.848 -0.029 2.343", "Si -1.475 0.467 1.512", "N -1.460 2.145 1.121", "N 0.061 0.291 2.460", "N -1.212 -0.537 0.133", "Si -2.248 -0.809 -1.154", "F -3.625 -0.060 -0.853", "F -1.775 -0.225 -2.554", "F -2.644 -2.327 -1.408", "O 0.990 -2.344 2.335", "O 0.458 2.329 -0.841", "P 1.919 1.928 -0.343", "O 1.941 1.786 1.150", "O 2.823 3.221 -0.679", "O 2.406 0.763 -1.166", "O 1.750 -1.736 -0.181", "O 0.234 -2.337 -2.354", "O 1.327 -0.101 -3.491", "H -3.090 -1.010 2.467", "H -3.333 0.577 2.999", "H -2.312 2.514 0.692", "H -1.173 2.790 1.861", "H 0.373 -0.711 2.535", "H -0.034 0.650 3.418", "H -0.258 -0.909 0.024", "H 0.266 -2.986 2.286", "H 1.266 -2.189 1.394", "H -0.248 2.331 -0.118", "H 0.850 0.829 2.002", "H 3.018 3.330 -1.625", "H 1.254 -2.100 -0.952", "H 2.029 -0.836 -0.471", "H 0.350 -3.136 -2.888", "H 0.613 -1.596 -2.891", "H 2.070 -0.241 -4.097", "H 1.736 0.267 -2.664"], "intermediate 1": ["N -2.532 -0.339 -2.221", "Si -1.516 -1.002 -0.823", "N 0.039 -0.967 -1.575", "N -1.969 -2.557 -0.368", "N -1.868 0.158 0.375", "Si -1.162 0.439 1.911", "F -2.467 1.321 2.479", "F -0.175 1.737 2.132", "F -1.264 -0.599 3.164", "O 0.322 -0.515 1.374", "O 1.053 1.502 -1.800", "P 2.080 1.927 -0.651", "O 1.317 3.092 0.159", "O 3.297 2.536 -1.252", "O 2.244 0.734 0.274", "O -1.538 2.302 -2.527", "O 1.777 -2.039 2.857", "O 3.932 -0.902 1.636", "H -3.537 -0.318 -2.005", "H -2.242 0.650 -2.432", "H 0.776 -1.460 -1.067", "H 0.059 -1.296 -2.544", "H -1.687 -3.387 -0.884", "H -2.745 -2.736 0.266", "H -2.727 0.689 0.222", "H 0.791 -1.161 2.007", "H 1.076 0.007 0.904", "H 0.673 0.556 -1.694", "H 0.693 2.749 0.828", "H -2.438 -0.882 -3.089", "H -0.607 2.200 -2.236", "H -1.948 2.872 -1.859", "H 2.635 -1.712 2.476", "H 1.729 -2.979 2.622", "H 3.427 -0.231 1.115", "H 4.505 -0.389 2.225"], "saddle 2": ["N -2.097 -0.172 -2.061", "Si -1.024 -0.829 -0.709", "N 0.535 -0.637 -1.423", "N -1.402 -2.470 -0.423", "N -1.423 0.172 0.598", "Si -0.547 0.714 1.985", "F -1.953 1.365 2.677", "F 0.087 2.253 1.975", "F -0.357 -0.216 3.328", "O 0.989 0.122 1.372", "O 1.220 1.907 -1.786", "P 2.251 2.549 -0.766", "O 1.413 3.653 0.031", "O 3.368 3.227 -1.463", "O 2.660 1.444 0.231", "O -1.459 2.568 -2.237", "O 2.126 -2.045 2.408", "O 0.203 -3.769 1.585", "H -3.099 -0.287 -1.858", "H -1.929 0.859 -2.194", "H 1.309 -0.967 -0.843", "H 0.631 -1.068 -2.347", "H -1.237 -3.142 -1.175", "H -2.296 -2.675 0.027", "H -2.413 0.425 0.630", "H 1.416 -0.673 1.798", "H 1.856 0.827 0.777", "H 0.967 0.916 -1.636", "H 0.821 3.274 0.716", "H -1.938 -0.630 -2.968", "H -0.498 2.514 -2.046", "H -1.839 3.033 -1.476", "H 2.943 -2.262 1.933", "H 1.466 -2.729 2.120", "H -0.338 -3.287 0.913", "H -0.413 -3.963 2.308"], "intermediate 2": ["N -2.893 -0.718 1.714", "Si -1.389 -0.442 1.027", "N -1.517 0.397 -0.579", "N -0.621 0.926 1.952", "N -0.257 -1.682 1.002", "Si -0.323 -3.067 -0.047", "F -1.797 -2.396 -0.698", "F -1.168 -4.394 0.416", "F 1.095 -3.706 0.604", "O 2.910 -2.304 -1.903", "O 3.111 1.942 -1.364", "P 2.078 0.934 -0.643", "O 1.654 1.662 0.608", "O 1.002 0.526 -1.610", "O 2.942 -0.323 -0.207", "O -2.127 2.941 0.513", "O 0.342 4.041 0.259", "O 0.347 -3.131 -1.581", "H -3.302 -1.650 1.718", "H -3.600 0.010 1.799", "H -1.893 1.361 -0.460", "H -2.132 -0.115 -1.221", "H -0.440 0.687 2.935", "H -1.223 1.767 1.940", "H 0.529 -1.626 1.648", "H 2.950 -1.091 -0.869", "H 3.507 -3.024 -1.646", "H 3.429 1.630 -2.228", "H 0.299 1.215 1.511", "H -0.224 -2.790 -2.286", "H -1.295 3.461 0.367", "H -2.859 3.572 0.449", "H 0.570 4.382 -0.619", "H 0.866 3.207 0.354", "H 1.995 -2.674 -1.811", "H -0.566 0.475 -1.045"], "saddle 3": ["N -0.928 -0.718 -2.375", "Si -2.032 -0.624 -0.912", "N -3.465 -0.003 -1.529", "N -2.264 -2.109 -0.167", "N -1.057 0.328 0.221", "Si -0.947 2.131 0.177", "F -1.001 2.164 1.873", "F -2.316 3.010 0.109", "F -0.925 2.033 -1.529", "O 0.850 -2.881 -2.219", "O 3.426 -0.499 1.067", "P 2.109 -1.271 0.613", "O 1.274 -1.576 1.927", "O 1.304 -0.306 -0.262", "O 2.488 -2.562 -0.032", "O 0.831 0.598 3.332", "O 2.667 1.977 1.776", "O 0.537 2.884 0.213", "H -1.456 -0.926 -3.232", "H -0.434 0.169 -2.544", "H -3.484 0.731 -2.234", "H -4.320 -0.019 -0.977", "H -1.604 -2.497 0.503", "H -2.890 -2.814 -0.548", "H -1.242 0.007 1.178", "H 1.412 -2.936 -3.007", "H 1.480 -2.806 -1.459", "H 3.243 0.452 1.317", "H 1.050 -0.758 2.482", "H -0.202 -1.480 -2.286", "H 1.577 1.133 2.977", "H 0.123 -0.013 0.025", "H 1.958 2.362 1.207", "H 3.272 2.702 1.993", "H 0.048 1.064 2.984", "H 0.919 3.054 -0.662"], "intermediate 3": ["N -1.441 -1.097 -1.704", "Si -2.144 -0.436 -0.145", "N -3.631 0.188 -0.594", "N -2.232 -1.556 1.091", "N -0.813 0.676 0.314", "Si -0.719 2.475 -0.405", "F -1.998 2.869 0.520", "F -1.048 1.803 -1.860", "F -0.659 3.997 -1.084", "O 2.131 1.177 -2.670", "O 3.231 -1.091 0.382", "P 2.110 -1.853 -0.470", "O 1.292 -2.737 0.584", "O 1.171 -0.803 -1.048", "O 2.784 -2.778 -1.424", "O 2.110 0.807 1.910", "O 0.420 -1.266 2.635", "O 0.808 2.562 0.230", "H -1.791 -2.038 -1.923", "H -1.638 -0.508 -2.524", "H -4.328 0.445 0.102", "H -3.795 0.648 -1.487", "H -1.455 -1.698 1.738", "H -2.956 -2.267 1.153", "H -0.765 0.744 1.338", "H 2.766 0.752 -3.263", "H 1.805 0.446 -2.089", "H 2.868 -0.353 0.950", "H 0.924 -2.219 1.358", "H -0.388 -1.153 -1.612", "H 2.666 1.279 2.549", "H 0.074 0.204 0.028", "H 0.991 -0.472 2.506", "H 0.679 -1.637 3.492", "H 1.689 1.498 1.346", "H 1.283 3.394 0.076"], "saddle 4": ["N 0.676 0.367 2.705", "Si 0.453 2.141 2.276", "N -0.774 2.923 3.110", "N 1.958 2.776 2.702", "N -0.029 2.012 0.599", "Si -2.075 1.070 -0.079", "F -3.561 0.513 -0.469", "F -1.961 0.309 1.338", "F -2.514 2.612 0.053", "O -1.305 -1.369 -3.346", "O 2.413 -0.899 0.940", "P 1.594 -1.240 -0.272", "O 2.390 -2.280 -1.176", "O 1.175 -0.066 -1.139", "O 0.304 -2.002 0.271", "O -1.339 -3.238 -1.362", "O -1.262 0.541 -1.361", "O 1.303 -2.382 -3.593", "H -0.193 -0.168 2.580", "H 1.405 -0.115 2.106", "H -1.751 2.907 2.829", "H -0.647 3.274 4.056", "H 2.113 3.781 2.729", "H 2.825 2.269 2.534", "H -0.087 2.938 0.164", "H -1.408 -2.665 -2.164", "H -1.947 -1.284 -4.067", "H 0.963 0.247 3.684", "H 2.003 -2.358 -2.102", "H 0.660 1.485 0.042", "H -0.951 -4.070 -1.675", "H -0.296 -2.452 -0.402", "H -0.263 0.319 -1.295", "H -1.454 -0.604 -2.745", "H 1.186 -3.287 -3.920", "H 0.394 -2.005 -3.550"], "the products' complex": ["N 3.207 2.576 -1.916", "Si 1.994 1.461 -1.648", "N 1.481 1.203 0.076", "N 0.573 1.720 -2.470", "N 2.782 -0.157 -1.956", "Si -2.024 0.465 2.806", "F -2.897 -0.322 4.040", "F -1.193 1.315 1.530", "F -3.435 0.798 2.028", "O -1.890 0.910 -1.033", "O 0.978 -2.182 -1.892", "P -0.005 -2.115 -0.754", "O -0.260 -3.588 -0.226", "O -1.450 -1.673 -1.259", "O 0.422 -1.207 0.386", "O -1.918 -3.514 1.837", "O -1.251 -0.951 2.430", "O -1.421 1.601 3.868", "H 3.018 3.574 -1.979", "H 4.196 2.375 -1.778", "H 0.773 1.882 0.389", "H 2.263 1.273 0.740", "H 0.547 2.023 -3.441", "H -0.345 1.457 -2.095", "H 3.219 -0.185 -2.888", "H -1.713 1.127 -0.089", "H -2.798 1.199 -1.208", "H 3.530 -0.391 -1.287", "H -1.709 1.461 4.781", "H -1.636 -0.686 -1.190", "H -2.843 -3.574 1.550", "H 1.038 0.232 0.222", "H -0.906 -3.618 0.549", "H -0.612 -0.940 1.669", "H -1.800 -2.577 2.139", "H 2.083 -0.970 -1.930"], "saddle 5": ["N -2.880 -0.259 2.248", "Si -1.638 0.360 1.301", "N -1.808 2.024 0.897", "N -0.010 0.370 2.141", "N -1.288 -0.645 -0.041", "Si -1.880 -0.684 -1.605", "F -3.058 0.412 -1.611", "F -0.971 -0.196 -2.817", "F -2.621 -2.016 -2.070", "O 0.799 -2.574 0.983", "O -0.133 2.547 -1.185", "P 1.416 2.223 -1.008", "O 1.646 1.529 0.314", "O 2.130 3.673 -0.972", "O 1.927 1.571 -2.254", "O 2.994 -0.885 0.545", "O 0.097 -2.473 -1.684", "O 2.369 -1.118 -2.187", "H -3.065 -1.258 2.312", "H -3.298 0.263 3.016", "H -2.724 2.312 0.547", "H -1.524 2.693 1.616", "H 0.351 -0.582 2.296", "H -0.013 0.843 3.053", "H -0.619 -1.386 0.190", "H 0.681 -3.356 1.543", "H 0.634 -2.873 0.061", "H -0.725 2.386 -0.383", "H 0.687 0.860 1.512", "H 1.915 4.194 -0.180", "H 2.277 -1.495 0.821", "H 2.558 -0.004 0.483", "H -0.050 -3.154 -2.357", "H 0.925 -1.988 -1.963", "H 2.727 -1.161 -1.272", "H 2.171 -0.154 -2.291"], "saddle 6": ["N -1.267 -0.101 -1.153", "Si -2.180 0.473 0.319", "N -3.140 1.831 0.149", "N -3.088 -0.865 0.770", "N -0.810 0.875 1.426", "Si 0.360 2.386 1.059", "F -0.577 3.432 1.878", "F -0.321 2.418 -0.444", "F 1.511 3.473 0.528", "O 1.406 -3.387 -2.422", "O 2.937 -0.425 1.372", "P 2.041 -0.919 0.151", "O 0.880 -1.717 0.924", "O 1.404 0.292 -0.506", "O 2.851 -1.831 -0.714", "O -0.732 -2.884 -0.861", "O 2.906 2.194 -1.780", "O 1.429 1.706 2.160", "H -1.638 0.296 -2.024", "H -0.245 0.141 -1.095", "H -4.115 1.752 -0.129", "H -2.778 2.775 0.048", "H -2.771 -1.820 0.620", "H -3.806 -0.807 1.489", "H -1.192 1.027 2.370", "H 1.759 -4.290 -2.400", "H 2.004 -2.859 -1.832", "H 2.488 0.335 1.820", "H 0.259 -2.225 0.325", "H -1.289 -1.140 -1.238", "H -1.274 -3.655 -0.636", "H -0.231 0.026 1.533", "H 2.400 1.449 -1.376", "H 2.683 2.943 -1.205", "H -0.034 -3.198 -1.496", "H 2.170 2.297 2.371"], "saddle 7": ["N 0.122 3.296 -1.796", "Si 0.283 1.822 -0.994", "N -1.292 0.885 -1.001", "N 1.483 0.911 -1.718", "N 0.405 2.225 0.751", "Si 0.444 0.797 2.111", "F 0.157 1.987 3.269", "F 0.473 -0.432 3.282", "F 2.108 1.019 2.217", "O -1.364 -1.726 -1.949", "O -0.264 -2.662 0.453", "P 1.009 -1.830 0.542", "O 1.931 -1.939 -0.636", "O 1.847 -2.273 1.841", "O 0.606 -0.337 0.786", "O -2.233 -1.612 1.666", "O -1.349 0.625 1.899", "O 1.064 -2.306 -3.173", "H -0.330 4.105 -1.376", "H 0.155 3.362 -2.812", "H -1.657 0.771 -0.040", "H -2.011 1.382 -1.540", "H 1.719 -0.044 -1.446", "H 2.215 1.368 -2.256", "H 1.261 2.774 0.899", "H -0.595 -1.919 -2.534", "H -1.461 -2.115 1.196", "H -1.235 -0.090 -1.409", "H -1.877 1.165 2.507", "H -1.107 -2.159 -1.104", "H -0.353 2.871 1.009", "H -2.362 -2.032 2.532", "H 1.465 -1.890 2.657", "H -1.829 -0.519 1.827", "H 1.430 -2.235 -2.253", "H 1.142 -3.242 -3.407"]}, "run_times": ["search by a learned potential (OrbMol-v2) plus a model of solvation (36 atoms): 986 s on 32 vCPUs (Intel Xeon).", "convergence of saddles, with the descents to their ends, by B3LYP-D4 in C-PCM water, in PySCF, 13 runs (36 atoms): 824 to 5,078 s each on 16 vCPUs (AMD EPYC, Intel Xeon).", "relaxation of the lowest candidates by B3LYP-D4 in C-PCM water, in PySCF, 8 runs (36 atoms): 103 to 1,114 s each on 16 vCPUs (AMD EPYC).", "vibrations by B3LYP-D4 in C-PCM water, in PySCF, 24 runs (36 atoms): 774 to 1,224 s each on 32 vCPUs (AMD EPYC, Intel Xeon).", "def2-TZVPD single points in PySCF, in four functionals in SMD water, and in ωB97M-V also in C-PCM and a vacuum, 12 runs (36 atoms): 785 to 1,162 s each on 16 vCPUs (AMD EPYC, Intel Xeon).", "search by a learned potential (OrbMol-v2) plus a model of solvation, 4 runs (13 to 20 atoms): 157 to 636 s each on 16 vCPUs (AMD EPYC, Intel Xeon).", "relaxation of the lowest candidates by B3LYP-D4 in C-PCM water, in PySCF, 3 runs (16 to 20 atoms): 146 to 182 s each on 8 vCPUs (AMD EPYC, Intel Xeon).", "vibrations by B3LYP-D4 in C-PCM water, in PySCF, 3 runs (16 to 20 atoms): 237 to 352 s each on 16 vCPUs (AMD EPYC, Intel Xeon).", "def2-TZVPD single points in PySCF, in four functionals in SMD water, and in ωB97M-V also in C-PCM and a vacuum, 6 runs (3 to 20 atoms): 18 to 464 s each on 4 vCPUs (AMD EPYC, Intel Xeon).", "search by a learned potential (OrbMol-v2) plus a model of solvation, 2 runs (3 to 6 atoms): 10 to 93 s each on 4 vCPUs (AMD EPYC).", "relaxation of the lowest candidates by B3LYP-D4 in C-PCM water, in PySCF, 3 runs (3 to 13 atoms): 16 to 85 s each on 4 vCPUs (AMD EPYC).", "vibrations by B3LYP-D4 in C-PCM water, in PySCF, 3 runs (3 to 13 atoms): 7 to 189 s each on 4 vCPUs (AMD EPYC)."]}